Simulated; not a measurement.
{"formula": "LaYO3", "space_group": "Imma", "property": "effective masses", "method": {"name": "r²SCAN without spin–orbit coupling or phonons, as the bare bands' conductivity masses, averaged over each edge's carriers at 300 K", "program": "The DFT code and BoltzTraP2 26.3.1", "known_error": "In our tests against HSE06 with spin–orbit coupling, r²SCAN's mean masses were 8% off for the electrons of 12 semiconductors and 13% off for the holes of nine, which were mostly too light."}, "notes": ["A carrier's mass is the harmonic mean over directions.", "The distance to the next band is the least at one k-point, among the states within 0.1 eV of the edge.", "The remaining notes are on the crystal's structure and ground state.", "The gap in r²SCAN is typically 20 to 30% too narrow, by our tests."], "caution": "The crystal's structure or ground state is in some doubt; see the notes after the results.", "values": {"electron_mass_mₑ": 0.99, "electron_masses_by_direction_mₑ": {"along b": 0.5, "along a": 1.9, "along c": 1.9}, "electron_density_of_states_mass_mₑ": 1.1, "effective_density_of_conduction_states_at_300_K_per_cm3": 3e+19, "conduction_bottom_at": "Γ", "distance_to_the_next_conduction_band_eV": 0.44, "hole_mass_mₑ": 1.5, "hole_masses_by_direction_mₑ": {"along a": 0.81, "along c": 1.8, "along b": 3.9}, "hole_density_of_states_mass_mₑ": 1.6, "effective_density_of_valence_states_at_300_K_per_cm3": 5.1e+19, "valence_top_at": "Γ", "distance_to_the_next_valence_band_eV": 0.26}, "structure": {"cell": {"a": 6.009, "b": 8.673, "c": 5.939}, "sites": [["La", "4e", 0, 0.25, 0.47], ["Y", "4a", 0, 0, 0], ["O", "4e", 0, 0.25, 0.8606], ["O", "8g", 0.25, 0.0808, 0.25]], "relaxed_in": "r²SCAN", "starting_structure": "a calculated one from the Alexandria database"}, "ground_state": {"method": "r²SCAN", "program": "dft", "energy_above_hull_meV_per_atom": 53, "magnetic_order": "none"}, "notes_on_the_results": {"notes": ["The remaining notes are on the crystal's structure and ground state.", "Another structure of this formula, one from the Materials Project in space group Pnma, lies 37 meV per atom below the crystal."]}, "run_times": {"this_property": ["r²SCAN single point with band energies, 2 runs (10 atoms, 72 k-points): 10 s (bands at 64 k-points) and 10 s (bands at 27 k-points) on 4 vCPUs (AMD EPYC).", "r²SCAN single point with band energies, 4 runs (10 atoms, 72 k-points): from 6 s (bands at 256 k-points) to 9 s (bands at 320 k-points) on 16 vCPUs (AMD EPYC), summing to 30 s.", "BoltzTraP2, band interpolation and Boltzmann transport (10 atoms, 6 bands, 599 irreducible k-points): 33 s on 4 vCPUs (AMD EPYC).", "Together these used 12 vCPU-minutes."]}}